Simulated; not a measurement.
{"formula": "Sr2GaGeN", "space_group": "P2_1/m", "property": "Seebeck coefficient against doping and temperature", "of": {"carriers": "holes"}, "method": {"name": "Boltzmann equation at a constant relaxation time, on HSE06's bands with spin–orbit coupling, as our own script fitted them to its levels and r²SCAN's", "program": "The DFT code and BoltzTraP2 26.3.1", "known_error": "In our tests on 16 doped crystals with gaps under 1 eV in r²SCAN, it missed 66 measured coefficients by 20 μV/K in the median, and nine in ten by under 70. Our checks add no k-points between the lines that a note describes, so a value can occasionally be off by several times what they show, above all where many bands cross near an edge, as in a supercell."}, "notes": ["The undoped values hang on the gap, and the coefficient above all on the assumption that electrons and holes have the same relaxation time. At 300 K they hold only for a perfect crystal, since a real one's defects can outnumber so few carriers.", "Each mass is that of one parabolic band with as many holes and the same conductivity or Seebeck coefficient. Those are of the holes alone, and count the undoped crystal's own among them.", "While one sign of carrier conducts, the coefficient depends on how the relaxation time changes with energy, and not on its length. The second set of values has scattering in proportion to the density of states, which in doped crystals missed measurements by more, nearly always falling short, and sometimes had the wrong sign.", "Doping only moves the Fermi level in the static crystal's bands, which is crude at 10²¹ per cm³. Phonon drag and polarons are left out, and whether the crystal can be so doped or so heated isn't calculated."], "caution": "Some of these results are doubtful; see the notes after them.", "values": {"net_doping_per_cm3": [1e+18, 1e+19, 1e+20, 1e+21], "seebeck_coefficient_microvolt_per_K": {"300 K": [418, 228, 86, 15], "600 K": [429, 324, 151, 33], "900 K": [200, 310, 193, 52]}, "seebeck_coefficient_with_scattering_by_density_of_states_microvolt_per_K": {"300 K": [361, 173, 41, -3], "600 K": [417, 260, 96, 3], "900 K": [288, 286, 139, 10]}, "seebeck_coefficient_by_axis_microvolt_per_K": {"best conducting": {"300 K": [418, 228, 87, 15], "600 K": [463, 326, 153, 34], "900 K": [286, 336, 196, 53]}, "second": {"300 K": [416, 226, 83, 9], "600 K": [216, 313, 140, 7], "900 K": [-207, 148, 171, 24]}, "third": {"300 K": [400, 209, 50, null], "600 K": [69, 267, null, null], "900 K": [-162, -46, null, null]}}, "conductivity_over_relaxation_time_1e18_per_ohm_m_s": {"300 K": [0.13, 1.3, 12, 75], "600 K": [0.15, 1.2, 11, 74], "900 K": [0.75, 1.4, 10, 72]}, "conductivity_over_relaxation_time_by_axis_1e18_per_ohm_m_s": {"best conducting": {"300 K": [0.35, 3.4, 32, 220], "600 K": [0.4, 3.2, 30, 210], "900 K": [1.8, 3.6, 28, 210]}, "second": {"300 K": [0.028, 0.28, 2.5, 7.8], "600 K": [0.038, 0.25, 2.3, 8.0], "900 K": [0.29, 0.32, 2.0, 8.1]}, "third": {"300 K": [0.011, 0.11, 0.74, null], "600 K": [0.015, 0.079, null, null], "900 K": [0.12, 0.11, null, null]}}, "undoped_seebeck_coefficient_microvolt_per_K": {"300 K": 420, "600 K": 229, "900 K": 169}, "undoped_seebeck_coefficient_with_scattering_by_density_of_states_microvolt_per_K": {"300 K": 763, "600 K": 394, "900 K": 279}, "undoped_seebeck_coefficient_by_axis_microvolt_per_K": {"best conducting": {"300 K": 634, "600 K": 358, "900 K": 266}, "second": {"300 K": -517, "600 K": -320, "900 K": -248}, "third": {"300 K": 36, "600 K": -132, "900 K": -179}}, "undoped_conductivity_over_relaxation_time_1e18_per_ohm_m_s": {"300 K": 0.00023, "600 K": 0.08, "900 K": 0.71}, "undoped_conductivity_over_relaxation_time_by_axis_1e18_per_ohm_m_s": {"best conducting": {"300 K": 0.00055, "600 K": 0.19, "900 K": 1.7}, "second": {"300 K": 0.00011, "600 K": 0.036, "900 K": 0.3}, "third": {"300 K": 3.9e-05, "600 K": 0.014, "900 K": 0.12}}, "undoped_carriers_of_each_sign_per_cm3": {"300 K": 1300000000000000.0, "600 K": 4.9e+17, "900 K": 4.7e+18}, "fermi_level_below_the_valence_band_top_eV": {"300 K": [-0.06, 0.01, 0.13, 0.49], "600 K": [-0.17, -0.06, 0.1, 0.48], "900 K": [-0.19, -0.13, 0.07, 0.46]}, "conductivity_mass_in_electron_masses": {"300 K": [0.22, 0.22, 0.24, 0.38], "600 K": [0.24, 0.24, 0.26, 0.38], "900 K": [0.26, 0.26, 0.27, 0.39]}, "seebeck_mass_in_electron_masses": {"300 K": [0.55, 0.56, 0.65, 0.5], "600 K": [0.62, 0.62, 0.66, 0.55], "900 K": [0.64, 0.64, 0.65, 0.59]}, "highest_power_factor_over_relaxation_time_1e10_W_per_m_K2_s": {"300 K": 8.7, "600 K": 25, "900 K": 41}, "doping_at_that_power_factor_per_cm3": {"300 K": 8e+19, "600 K": 1e+20, "900 K": 2e+20}, "seebeck_coefficient_at_that_power_factor_microvolt_per_K": {"300 K": 98, "600 K": 136, "900 K": 152}, "with_a_coefficient_of_at_least_100_microvolt_per_K": {"highest_power_factor_over_relaxation_time_1e10_W_per_m_K2_s": {"300 K": 8.7}, "doping_at_that_power_factor_per_cm3": {"300 K": 7e+19}, "seebeck_coefficient_at_that_power_factor_microvolt_per_K": {"300 K": 102}}, "gap_of_these_bands_eV": 0.5}, "structure": {"cell": {"a": 6.915, "b": 4.065, "c": 8.772, "beta": 108.63}, "sites": [["Sr", "2e", 0.1871, 0.25, 0.3776], ["Sr", "2e", 0.2016, 0.25, 0.9661], ["Ga", "2e", 0.5351, 0.25, 0.7533], ["Ge", "2e", 0.6747, 0.25, 0.2987], ["N", "2e", 0.8224, 0.25, 0.8293]], "relaxed_in": "r²SCAN", "starting_structure": "a calculated one from the Materials Project"}, "ground_state": {"method": "r²SCAN", "program": "dft", "energy_above_hull_meV_per_atom": 0, "magnetic_order": "none"}, "notes_on_the_results": {"notes": ["The bands are r²SCAN's, corrected by a fit to HSE06's own levels at 40 k-points. Near the edges the fit misses a point that is left out of it by about 2 meV, on average.", "The bands have a gap of 0.50 eV, against a gap of 0.22 eV in r²SCAN with spin–orbit coupling. HSE06 was made self-consistent on a thin k-mesh, which can widen a narrow gap by about 0.05 eV.", "Within 0.3 eV of their top, the valence bands have maxima at Γ (one valley).", "The sums count the calculated bands' states within 1.2 eV of the band edges, with BoltzTraP2's limit on the Fermi function's argument (fd._FD_XMAX) set to 60. For the second set, our script finds the mean squared velocity at each energy in bins of 0.005 meV, on up to eight randomly shifted k-meshes.", "BoltzTraP2 interpolated the bands from 1,627 k-points that symmetry leaves distinct, and misses further points near the edges by about 1 meV. The crystal's lattice planes lie up to 8.3 Å apart, so each k-point near a band edge was put on a line of 12 across the zone, at right angles to those planes. As a check, the sums were repeated with lines of half as many, and with a Fourier series that is smoother from one line to the next, each time with other random shifts. That changes the given tables of Seebeck coefficients and conductivities by 4% or less, with a coefficient's size taken as at least 86 μV/K and at most 500. Any that it changes by over 5%, or doesn't give, is null, as is an axis's coefficient wherever its conductivity is. So is any mass or power factor that rests on one, or itself changes by over 10%, or whose best doping isn't settled. The values along an axis are null wherever it conducts under 2% as well as the best, since the fit's errors of a few meV can exceed the bands' own dispersion along it.", "The undoped crystal's own electrons and holes change the coefficient by 10 μV/K or more up to 10¹⁸ per cm³ at 600 K and up to 10¹⁹ at 900 K, and the second set's often at heavier doping and lower temperature too. Those values hang on the gap, and on giving electrons and holes the same relaxation time.", "The values without an axis are for grains of all orientations side by side. In so low a symmetry the axes are the conductivity's principal ones, which are found anew at each doping and temperature. It can conduct under 5% as well along the second and along the third as it does at best, so the coefficient there is of little use, and a few carriers of the other sign can set it.", "The highest power factor is sought among the dopings of 10¹⁷ to 10²¹ per cm³ that give the coefficient the carriers' own sign, and leave the Fermi level within 0.5 eV of the gap. At 300 K its coefficient is under 100 μV/K in size, so the carriers' own conduction of heat would leave a poor thermoelectric.", "The remaining notes are on the crystal's structure and ground state.", "In r²SCAN, a gap as narrow as this crystal's is often half the real one, or less."]}, "run_times": {"this_property": ["r²SCAN+SOC single point with band energies, 8 runs (10 atoms, 96 k-points): from 14 s (bands at 8 k-points) to 39 s (bands at 128 k-points) on 16 vCPUs (AMD EPYC), summing to 3.7 min.", "Gaussian-process model of a hybrid's correction to the bands, 3 runs: 1 s each on 4 vCPUs (Intel Xeon), summing to 3 s.", "HSE06+SOC single point with band energies, 2 runs (10 atoms, 18 k-points, light settings): 75 s (bands at 14 k-points) and 85 s (bands at 18 k-points) on 16 vCPUs (AMD EPYC).", "r²SCAN+SOC single point with band energies, 8 runs (10 atoms, 96 k-points): from 29 s to 1.8 min (both of those: bands at 134 k-points) on 16 vCPUs (Intel Xeon), summing to 9.0 min.", "BoltzTraP2, band interpolation and Boltzmann transport, 3 runs (10 atoms, 6 bands): from 23 s to 73 s (both of those: 1,627 irreducible k-points) on 4 vCPUs (AMD EPYC), summing to 2.4 min.", "BoltzTraP2, band interpolation and search for valleys (10 atoms, 6 bands, 564 irreducible k-points): 20 s on 4 vCPUs (AMD EPYC).", "Together these used 4.3 vCPU-hours."]}}